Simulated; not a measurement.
{"formula": "SrCu2AgSb2", "space_group": "P-3m1", "property": "Mössbauer parameters", "of": {"nucleus": "121Sb"}, "method": {"name": "r²SCAN", "program": "dft", "known_error": "In our tests its isomer shifts missed 16 measured ones by 0.5 mm/s on average, and its quadrupole couplings missed 83 measured ones of various elements, three of them Sb's, by 10% in the median."}, "notes": ["The parameters are for atoms at rest. Velocities are for the γ ray of 37.13 keV. The coupling is eQVzz, for the ground level's tabulated quadrupole moment Q of −543 mb (Stone, IAEA, INDC(NDS)-0833, 2021).", "The isomer shift is against InSb, from the density at the nucleus by a straight line that is fitted to the measured shifts of 16 sites. In our tests that line put InSb itself at +0.47 mm/s, and not at zero. How well it ranks similar crystals hasn't been tested.", "Spin–orbit coupling is left out, which can move the gradients at and beside Sb. In our tests it moved some heavy elements' by next to nothing, and Bi's in Bi₂Se₃ by over half."], "structure": {"cell": {"a": 4.413, "c": 7.882}, "sites": [["Sr", "1a", 0, 0, 0], ["Cu", "2d", "1/3", "2/3", 0.3684], ["Ag", "1b", 0, 0, 0.5], ["Sb", "2d", "1/3", "2/3", 0.728]], "relaxed_in": "r²SCAN", "starting_structure": "a calculated one from the Open Quantum Materials Database"}, "values": {"sites": {"Sb": {"isomer_shift_mm_per_s": 0.86, "quadrupole_coupling_mm_per_s": 2.82, "Vzz_1e21_V_per_m2": -6.43, "asymmetry": 0, "Vzz_axis": "along c (towards a neighbouring Cu)"}}}, "ground_state": {"method": "r²SCAN", "program": "dft", "energy_above_hull_meV_per_atom": 87, "magnetic_order": "none"}, "notes_on_the_results": {"notes": ["By Löwdin's projections, Sb's valence shell holds 1.60 s and 4.03 p electrons, of which the p orbital along the axis of Vzz holds 1.40 electrons, and the two across it 1.32 each on average. These counts move charge from anions to cations, so they compare only between sites with like neighbours, and to about 0.03 electron. In our tests an imbalance of under 0.2 electron followed the gradient poorly. In a few test crystals an s electron was worth about −19 mm/s of shift, and a p electron +1."]}, "run_times": {"this_property": ["r²SCAN single point with electric field gradients (6 atoms, 3,600 k-points): 17 s on 16 vCPUs (AMD EPYC).", "r²SCAN single point with electric field gradients (6 atoms, 1,800 k-points): 25 s on 4 vCPUs (AMD EPYC).", "r²SCAN single point (6 atoms, 847 k-points): 21 s on 4 vCPUs (AMD EPYC).", "Together these used 7.6 vCPU-minutes."]}}